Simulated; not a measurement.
{"formula": "Na2Ti6O13", "space_group": "C2/m", "property": "an insulator's gap by GW with its levels iterated, and r²SCAN's screening held", "method": {"name": "evGW₀, starting from the crystal as relaxed in r²SCAN", "program": "VASP 6.6.1; our DFT code", "as_run": ["evGW₀, by VASP on top of our DFT code's G₀W₀, on the structure that r²SCAN relaxed in our DFT code, without spin–orbit coupling or phonons. The levels in G are iterated, while the orbitals and the screening stay r²SCAN's."], "by_quantity": ["band gap, least direct gap: evGW₀"], "in_general": "The quasiparticle levels are put back into the Green's function until they reproduce themselves, while the orbitals and the screening stay r²SCAN's. That suits s and p semiconductors, and fails where r²SCAN's bands are poor. Spin–orbit coupling and phonons are left out. On nine simple solids it missed measured gaps, with phonons' effect removed, by 0.1 eV on average and 0.4 at worst. Those tests extrapolated the basis, where this calculation takes our DFT code's correction for it, and their errors needn't hold where compact d or f levels form a band edge. Our DFT code calculates the first step and VASP the further cycles. Our own scripts extrapolate the first step in k-points, apply our DFT code's correction for the incomplete basis, add the cycles' change, and interpolate onto denser bands."}, "notes": ["evGW₀, by VASP on top of our DFT code's G₀W₀, on the structure that r²SCAN relaxed in our DFT code, without spin–orbit coupling or phonons. The levels in G are iterated, while the orbitals and the screening stay r²SCAN's."], "caution": "Some of these results are doubtful; see the notes after them.", "structure": {"cell": {"a": 15.103, "b": 3.727, "c": 9.204, "beta": 98.97}, "sites": [["Na", "4i", 0.4618, 0, 0.2667], ["Ti", "4i", 0.1148, 0, 0.0956], ["Ti", "4i", 0.1655, 0, 0.4356], ["Ti", "4i", 0.227, 0, 0.7696], ["O", "2a", 0, 0, 0], ["O", "4i", 0.0699, 0, 0.2917], ["O", "4i", 0.1262, 0, 0.6141], ["O", "4i", 0.1625, 0, 0.9127], ["O", "4i", 0.2407, 0, 0.2464], ["O", "4i", 0.2974, 0, 0.571], ["O", "4i", 0.3557, 0, 0.8819]], "relaxed_in": "r²SCAN", "starting_structure": "a measured one from the Crystallography Open Database"}, "values": {"band_gap_by_evGW₀_in_eV": 5.17, "least_direct_gap_by_evGW₀_in_eV": 5.17}, "notes_on_the_results": {"notes": ["Band gap by evGW₀: 5.17 eV, direct, at a point near k = (1, 0.33, 0). Other k-points, in another valley or along a flat band, lie so near an edge in energy that whether the gap is direct is too close to tell. Taken at face value, the valence band is about as high at a point near k = (0.47, 0.39, −0.2) as at a point near k = (1, 0.33, 0), and the conduction band is 0.01 eV higher at a point near k = (1, 0.17, 0) than at a point near k = (1, 0.33, 0). Here k is in the reciprocal axes of the conventional cell.", "Between the two edge states r²SCAN gives a gap of 3.47 eV, one step of GW from it gives 4.72 and evGW₀ gives 5.17.", "One step keeps only the share Z of the correction, 0.73 at the top and 0.73 at the bottom.", "Convergence: the first step is our DFT code's, extrapolated in its k-mesh, and with that program's own correction for its incomplete basis, which VASP's cycles lack. What the cycles add to it is VASP's, on 10 k-points with the screening cut off at 100 eV. The numerical error is about ±0.27 eV, its largest part from the first step. That error's share from the basis isn't measured for this crystal, but is taken as 40% of G₀W₀'s correction for it, and at least 0.25 eV, with more for the cycles.", "The compact d levels of Ti converge very slowly with the basis in GW, so where they form a band edge, the gap rests on our DFT code's correction for that basis, and may be off by a few tenths of an eV. But its accuracy isn't established for Ti, where the error may be larger."], "on_the_method": {"caveats": ["The compact d levels of Ti converge very slowly with the basis in GW, so where they form a band edge, the gap rests on our DFT code's correction for that basis, and may be off by a few tenths of an eV. But its accuracy isn't established for Ti, where the error may be larger.", "The numerical error is about ±0.27 eV, its largest part from the first step. That error's share from the basis isn't measured for this crystal, but is taken as 40% of G₀W₀'s correction for it, and at least 0.25 eV, with more for the cycles."], "uncertainty_of_the_calculation": {"band gap": "0.27 eV"}}}, "run_times": {"this_calculation": ["Our DFT code, G₀W₀@r²SCAN quasiparticle energies with their ground state (21 atoms, 12 k-points, 665 bands, 100 eV screening cutoff): 40 s on 4 vCPUs (AMD EPYC).", "Our DFT code, G₀W₀@r²SCAN quasiparticle energies with their ground state (21 atoms, 24 k-points, 665 bands, 100 eV screening cutoff): 45 s on 16 vCPUs (Intel Xeon).", "Our DFT code, G₀W₀@r²SCAN quasiparticle energies without the basis correction, with their ground state (21 atoms, 24 k-points, 665 bands, 100 eV screening cutoff): 37 s on 16 vCPUs (Intel Xeon).", "Our DFT code, G₀W₀@r²SCAN quasiparticle energies with the basis correction, with their ground state (21 atoms, 24 k-points, 478 bands, 100 eV screening cutoff): 34 s on 16 vCPUs (Intel Xeon).", "Our DFT code, r²SCAN single point with band energies, 2 runs (21 atoms, 48 k-points): 13 s (bands at 4 k-points) and 17 s (bands at 5 k-points) on 4 vCPUs (Intel Xeon)."]}}